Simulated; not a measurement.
{"formula": "PbHf3O8", "space_group": "P2", "property": "Bader charges", "method": {"name": "r²SCAN, with Bader's analysis of the density", "program": "our DFT code", "known_error": "In our tests on over 100 crystals, our DFT code's and VASP's mean charges of an element differed by 0.01 e in the median, and by about 0.3 e at most, in perchlorates, where our DFT code's match a calculation with all the electrons."}, "notes": ["Sites are numbered by element in the order of the structure's list, and are given only where an element's atoms differ by 0.05 e or more.", "A Bader charge is not an oxidation state: in a salt it's usually smaller, and in an alloy it also counts how the atoms share the space.", "Our own script averages the atoms' charges, and gives any maximum of the density on a bond between two like atoms of a non-metal or metalloid to those atoms.", "The values leave out spin–orbit coupling.", "The remaining notes are on the crystal's structure and ground state.", "The gap in r²SCAN is typically 20 to 30% too narrow, by our tests."], "structure": {"cell": {"a": 4.947, "b": 5.796, "c": 5.268, "beta": 90.31}, "sites": [["Pb", "1a", 0, 0, 0], ["Hf", "1b", 0, 0.3672, 0.5], ["Hf", "1c", 0.5, 0.4997, 0], ["Hf", "1d", 0.5, 0.8568, 0.5], ["O", "2e", 0.229, 0.2899, 0.8204], ["O", "2e", 0.2303, 0.0771, 0.3386], ["O", "2e", 0.2748, 0.5732, 0.3234], ["O", "2e", 0.2794, 0.7762, 0.8207]], "relaxed_in": "r²SCAN", "starting_structure": "a calculated one from the Alexandria database"}, "values": {"mean_charges_e": {"Pb": 2.22, "Hf": 2.75, "O": -1.31}, "charges_of_unlike_sites_e": {"O1": -1.31, "O2": -1.28, "O3": -1.37, "O4": -1.27}, "mean_basin_volumes_Å3": {"Pb": 13.4, "Hf": 10.1, "O": 13.4}}, "ground_state": {"method": "r²SCAN", "program": "our DFT code", "energy_above_hull_meV_per_atom": 35, "magnetic_order": "none"}, "run_times": {"this_property": ["Our DFT code, r²SCAN single point with Bader charges (12 atoms, 250 k-points): 54 s on 4 vCPUs (Intel Xeon)."]}}